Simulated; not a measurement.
{"formula": "Mg5Ag4Zn", "space_group": "P4/mmm", "property": "electric field gradients and quadrupole couplings", "method": {"name": "r²SCAN", "program": "dft", "known_error": "In our tests on 74 crystals, 83 quadrupole couplings of various elements lay typically 10% from the measured ones, and within 25% four times in five, though small ones can be far off."}, "notes": ["The gradients are for atoms at rest. Vzz is the tensor's principal value of largest size. A coupling is the size of eQVzz/h, for the isotope's tabulated quadrupole moment Q (Stone, IAEA, INDC(NDS)-0833, 2021). A site's number counts its element's sites in the structure's order."], "caution": "Some of these results are doubtful; see the notes after them.", "structure": {"cell": {"a": 3.292, "c": 16.501}, "sites": [["Mg", "1a", 0, 0, 0], ["Mg", "2g", 0, 0, 0.2012], ["Mg", "2g", 0, 0, 0.4017], ["Ag", "2h", 0.5, 0.5, 0.1011], ["Ag", "2h", 0.5, 0.5, 0.3022], ["Zn", "1d", 0.5, 0.5, 0.5]], "relaxed_in": "r²SCAN", "starting_structure": "a calculated one from the Alexandria database"}, "values": {"sites": {"Mg1": {"Vzz_1e21_V_per_m2": -0.03}, "Mg2": {"Vzz_1e21_V_per_m2": 0.05, "asymmetry": 0.0, "isotope": "25Mg", "quadrupole_coupling_size_MHz": 0.242, "highest_NQR_line_MHz": 0.073}, "Mg3": {"Vzz_1e21_V_per_m2": -0.1, "asymmetry": 0.0, "isotope": "25Mg", "quadrupole_coupling_size_MHz": 0.462, "highest_NQR_line_MHz": 0.139}, "Ag1": {"Vzz_1e21_V_per_m2": null}, "Ag2": {"Vzz_1e21_V_per_m2": 0.12, "asymmetry": 0.0}, "Zn": {"Vzz_1e21_V_per_m2": -0.69, "asymmetry": 0.0, "Vzz_axis": "along c", "isotope": "67Zn", "quadrupole_coupling_size_MHz": 2.04, "highest_NQR_line_MHz": 0.613}}}, "ground_state": {"method": "r²SCAN", "program": "dft", "energy_above_hull_meV_per_atom": 12, "magnetic_order": "none"}, "notes_on_the_results": {"notes": ["In 10²¹ V/m², Vzz comes out as +0.4 (asymmetry 0.00) at Ag1. That isn't given as a value, since it changes much with the k-points.", "At Mg1, Mg2, Mg3 and Ag2, a coarser mesh of k-points may change the gradient by up to a quarter, or by 0.04 × 10²¹ V/m² where it is small.", "At Mg1 the asymmetry comes out as 0.00, and 25Mg's coupling and highest NQR line as 0.168 and 0.05 MHz. Only Vzz is given as a value, and it shows only that the gradient is near zero, since in a metal so small a one may be mostly the k-mesh's noise."]}, "run_times": {"this_property": ["r²SCAN single point with electric field gradients (10 atoms, 2,352 k-points): 16 s on 16 vCPUs (AMD EPYC).", "r²SCAN single point with electric field gradients (10 atoms, 1,024 k-points): 33 s on 4 vCPUs (AMD EPYC).", "Together these used 6.5 vCPU-minutes."]}}